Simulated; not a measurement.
{"formula": "CoBr2", "space_group": "P-3m1", "property": "relaxed structure and ground state", "method": {"name": "optB88-vdW", "program": "VASP 6.6.1", "in_general": "The crystal is relaxed with density functional theory in VASP, a plane-wave PAW code, using optB88-vdW, a nonlocal van der Waals functional, with spin. DFT starts from a learned potential's guess (PET-MAD or PET-OMat) where that lies near the starting structure, and from the starting structure too where the guess goes far. A few collinear magnetic orders are tried wherever a moment survives, and the relaxation keeps the starting symmetry unless such an order lowers it. All this is at 0 K, for perfectly ordered crystals, without zero-point energy, spin–orbit coupling or a Hubbard U. VASP gives the energies, forces and stresses, and our own optimiser moves the atoms and the cell, with the stress corrected for the finite cutoff.", "caveats": ["This functional's exchange is a GGA's, which makes a magnetic insulator's gap far too narrow, or closes it. In our test rev-vdW-DF2 gave NiCl₂ 1.0 eV, where HSE06 gave 4.2."]}, "notes": ["This functional's exchange is a GGA's, which makes a magnetic insulator's gap far too narrow, or closes it. In our test rev-vdW-DF2 gave NiCl₂ 1.0 eV, where HSE06 gave 4.2."], "values": {"volume_Å3_per_atom": 24.15, "density_g_per_cm3": 5.01, "formation_energy_eV_per_atom": -0.335, "band_gap_eV": 0.36, "least_direct_gap_eV": 0.39, "magnetic_order": "antiferromagnetic", "net_spin_moment_μB_per_formula_unit": 0.0, "largest_atomic_spin_moment_μB": 2.44}, "structure": {"cell": {"a": 3.73, "c": 6.014}, "sites": [["Co", "1a", 0, 0, 0], ["Br", "2d", "1/3", "2/3", 0.239]], "relaxed_in": "optB88-vdW", "starting_structure": "a calculated one from the Materials Project", "before_relaxation": {"space_group": "P-3m1", "cell": {"a": 3.743, "c": 6.413}, "sites": [["Co", "1a", 0, 0, 0], ["Br", "2d", "1/3", "2/3", 0.222]]}}, "measured": ["Measured at an unlisted temperature: a = 3.728 Å and c = 6.169 Å (Wilkinson et al., Physical Review, 1959; COD 9016149). The relaxed volume is 2.4% smaller. Only the cell is compared, since that entry's coordinates are uncertain."], "notes_on_the_results": {"notes": ["Relaxed CoBr₂: space group P-3m1, 3 atoms in the primitive cell, 24.15 Å³ per atom, 5.01 g/cm³", "Neighbours: Co has 6 Br at 2.59 Å [CoBr₆ octahedron]. Br has 3 Co at 2.59 Å. The shortest Co–Co distance is 3.73 Å.", "The strongest bonds, judged by their lengths, form layers, and the shortest contact between those is Br–Br at 3.81 Å.", "Formation energy: −0.335 eV per atom, from ferromagnetic hcp Co (space group P6_3/mmc) and solid Br₂ (space group Cmce).", "Magnetism: antiferromagnetic, with no net moment. Spins are parallel out to 3.73 Å, and opposed in all of the Co–Co pairs at 6.01 Å and in none at 6.46 Å. The spins form alternating (001) layers, 6.0 Å apart. The moments within atomic spheres, whose radii are about 0.4 of each atom's shortest bond and so grow with it, are Co ±2.44, Br ±0.18 μB.", "This is the lowest state found from 22 collinear starts. On one structure close to the final one, rougher runs with fewer k-points give the states these energies in meV per Co, by the share of Co–Co pairs that are opposed: this order (none at 3.73 Å and all at 6.01 Å), −12.1; 2/3 at 3.73 Å and none at 6.01 Å, −1.0; parallel, 0; 2/3 at 3.73 Å and all at 6.01 Å, +1.6. With each relaxed and with the full k-points, this state lies 11.3 meV per Co below parallel spins.", "Band gap (optB88-vdW): 0.36 eV, indirect. The least direct gap is 0.39 eV. That is in the zone of the magnetic cell, which is twice as large as the crystal's primitive cell and folds its bands."]}, "run_times": {"this_calculation": ["VASP, optB88-vdW single point, 29 runs (light settings): from 14 s (3 atoms, 243 k-points) to 6.7 min (12 atoms, 128 k-points, spin-polarised) on 16 vCPUs, summing to 44 min.", "The learned potential PET-OMat, finite-difference Hessian to precondition DFT's relaxation, 11 runs: from 9 s (3 atoms) to 12 s (12 atoms) on 4 vCPUs (AMD EPYC), summing to 1.9 min.", "VASP, optB88-vdW relaxation, 11 runs (spin-polarised): from 74 s (3 atoms, 320 k-points, 3 steps) to 26 min (12 atoms, 72 k-points, 7 steps) on 16 vCPUs, summing to 99 min.", "VASP, optB88-vdW single point with band energies (6 atoms, 192 k-points, bands at 207 k-points, spin-polarised): 3.5 min on 16 vCPUs (Intel Xeon).", "Together these used 39 vCPU-hours."]}}